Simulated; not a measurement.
{"step": "Al(acac)(CH3)2* → Al(CH3)2* + acac*", "abbreviations": {"acac": "acetylacetonate, C5H7O2"}, "face": "Al₃Sc(111)", "about": "Part of a network of reactions for the thermal atomic layer deposition of Al3Sc on itself. The slab was cut from the crystal at rev-vdW-DF2's lattice (a = 4.094 Å), and is 7.3 Å thick, with its lowest 50% of atoms held and Al and Sc outermost. In rev-vdW-DF2 it had the lowest surface energy of 9 endings of 5 low-index faces that aren't polar, each in its smallest cell, at chemical potentials midway between those of the film's equilibria with its two neighbouring solids. In rev-vdW-DF2's tests of this slab with Cl, CO and an adatom, a finer k-mesh than the energies' moved an energy of adsorption by up to 0.03 eV (2.3%), a wider cell (where the site was the same) by 0.04 eV (2.8%), and more held layers by 0.11 eV (7.6%), where the percentages are of those energies' mean size.", "method": "Plane-wave PAW DFT in our DFT code. rev-vdW-DF2 made the structures and vibrations, from starts that learned potentials proposed, and r²SCAN+rVV10, optB88-vdW and RPBE are single points on those structures. optB88-vdW is close kin to rev-vdW-DF2, so their agreement shows little, and RPBE has no dispersion, so it binds large fragments too weakly. A star marks what is adsorbed. Each fragment is alone in its cell on a clean face, where a film that grows is crowded and rough. Energies are electronic, with no zero-point energy unless they say so. The slab is Al84Sc28, with its lowest 56 atoms held, in a cell of 2.03 nm² by 25 Å, with a dipole correction. Its k-mesh is 2×2 shifted for structures and 2×2 shifted for energies, which are extrapolated from a Gaussian smearing of 0.2 eV. Each energy had a search for lower electronic states. rev-vdW-DF2's also tested for a magnet, and the other methods have spin only where it found one. Wavenumbers are with the slab held still, so by the reduced mass the stretch of a bond to one of its atoms is too low, by up to about half where that atom is much the lighter. Reactants and products are each at their lowest found, and apart, from runs that aren't among those timed here. Free molecules and solids were relaxed in rev-vdW-DF2 too, in cells and meshes of their own, and each method has one cutoff for them and the slab. Atoms count as bonded within 1.22 times the sum of their covalent radii plus 0.1 Å, and hollows of different stacking aren't told apart.", "search": "The learned potential PET-MAD began 32 scans, and refined the lowest, which it also tried at 24 other places. Another learned potential climbed from 32 copies of the lowest tops. DFT tried 2 of the lowest paths, and a lower one may exist. Moves between sites and conformers are taken to be faster than the step. One calculator jumped between all these structures, which is the likely cause of any warning on its trajectory's energy.", "known_errors": ["Against 15 barriers of small molecules on Ru, Rh, Ir and NiAl, derived from measurements (three are those of functionals that match molecular beams, one of them RPBE), the mean absolute error was 0.41 eV (46% of the mean size) in rev-vdW-DF2, 0.50 (55%) in r²SCAN+rVV10, 0.35 (39%) in optB88-vdW and 0.16 (18%) in RPBE. On average rev-vdW-DF2 put the 7 from the gas 0.56 eV (77%) too low, the 5 splittings on the surface 0.29 eV (31%) too low and the 3 recombinations 0.28 eV (22%) too high. In rev-vdW-DF2, 29 differences between them of over 0.2 eV (0.87 on average) were 58% off, and 86% had the right sign. So rev-vdW-DF2 missed our pass mark (0.2 eV and 25%, with differences under 50% off and 85% right in sign). RPBE met it. Trends between faces are barely tested. No measured case had a halogen, a precursor or a large ligand, or was on Mo or a silicide.", "In all 26 whole reactions that were checked against tabulated enthalpies (of metal halides, carbonyls and RuO₄), all four methods put the way from the gaseous precursor to the film too far uphill, by a mean 1.6 to 1.9 eV a molecule (47% to 57% of the mean size). Their spread doesn't show this error, and how it's shared among the steps is unknown.", "A random 162 steps were searched again on PET-MAD alone, about three times as hard and from another seed. In rev-vdW-DF2 its top was over 0.1 eV lower (about 14% of a typical barrier) in 24, and that much higher in 11. Only 10 of the lower ones were converged saddles that lead to the products, and those were at most 0.5 eV lower.", "As a test of the program alone, VASP made r²SCAN+rVV10 single points on the same structures for 1099 steps of smaller fragments without spin. Its barriers differed from our DFT code's by a mean 0.004 eV (0.6% of their mean size), and by at most 0.03."], "outcome": "The top is a saddle that was converged on DFT's forces, with a negative curvature along its mode. DFT relaxations from its two sides gave the structures before and after it. Those could stop at 0.05 eV/Å, so either may be a shelf and no true minimum.", "top_above_the_reactants_eV": {"rev-vdW-DF2": 0.33, "r²SCAN+rVV10": 0.36, "optB88-vdW": 0.38, "RPBE": 0.36, "range": "0.05 eV, 14% of their mean size (0.05 eV without RPBE)"}, "top_above_the_free_molecule_eV": {"rev-vdW-DF2": -1.18, "r²SCAN+rVV10": -1.24, "optB88-vdW": -1.26, "RPBE": 0.93, "range": "2.19 eV, 190% of their mean size (0.08 eV without RPBE)", "signs": "differ, but only by RPBE's"}, "reaction_energy_eV": {"rev-vdW-DF2": 0.03, "r²SCAN+rVV10": 0.07, "optB88-vdW": 0.12, "RPBE": -0.44, "range": "0.56 eV, 339% of their mean size (0.09 eV without RPBE)", "signs": "differ, but only by RPBE's"}, "rates": {"about": "By transition-state theory, at kT/h over the highest in free energy of the top and the two sides, with no tunnelling, diffusion or count of equivalent paths. Where two fragments meet, a constant is per site, and is to be multiplied by both coverages. The adsorbate's atoms vibrate harmonically on a rigid slab, with imaginary modes and those under 50 cm⁻¹ raised to that, which understates the entropy of what is loosely bound.", "°C": [200, 300, 400], "forward": {"rev-vdW-DF2_zero_point_change_to_the_top_eV": -0.02, "rev-vdW-DF2_prefactor_over_the_top_at_300_°C_per_s": "8.8e+12", "log10_rate_constant_per_s": {"rev-vdW-DF2": [9.7, 10.3, 10.7], "r²SCAN+rVV10": [9.3, 10.0, 10.4], "optB88-vdW": [9.0, 9.7, 10.2], "RPBE": [9.3, 10.0, 10.5], "range": [0.7, 0.6, 0.5], "range_without_RPBE": [0.7, 0.6, 0.5]}}, "backward": {"rev-vdW-DF2_zero_point_change_to_the_top_eV": -0.03, "rev-vdW-DF2_prefactor_over_the_top_at_300_°C_per_s": "2.4e+11", "log10_rate_constant_per_s": {"rev-vdW-DF2": [8.6, 9.0, 9.4], "r²SCAN+rVV10": [8.6, 9.1, 9.4], "optB88-vdW": [8.9, 9.3, 9.6], "RPBE": [3.2, 4.6, 5.6], "range": [5.7, 4.7, 4.0], "range_without_RPBE": [0.3, 0.3, 0.2]}}, "from_the_gas": {"about": "Of an ideal gas that is trapped at every collision, and then either leaves or takes this step, on 15 sites a nm².", "collisions_per_site_and_s_at_10_Pa": [6500.0, 5900.0, 5400.0], "log10_chance_per_collision": {"rev-vdW-DF2": [0.0, 0.0, 0.0], "r²SCAN+rVV10": [0.0, 0.0, 0.0], "optB88-vdW": [0.0, 0.0, 0.0], "RPBE": [-16.9, -15.2, -13.9], "range": [16.9, 15.2, 13.9], "range_without_RPBE": [0.0, 0.0, 0.0]}}}, "in_rev-vdW-DF2": {"apart": {"Al(acac)(CH3)2*": "Al to 2 Al and 1 Sc; C to 1 Sc; H to 1 Sc; O to 2 Al and 1 Sc; O to 1 Al and 1 Sc", "Al(CH3)2*": "Al to 2 Al and 1 Sc; C to 1 Sc", "acac*": "O to 1 Al and 1 Sc (×2)"}, "along_the_path": {"before": {"eV_against_the_top_on_the_structures_mesh": -0.17, "parting_Al1–O15_Å": 1.93, "bonded": "Al to 2 Al and 1 Sc; C to 1 Sc; H to 1 Sc; C to 1 Al and 1 Sc; O to 1 Al and 1 Sc; O to 2 Al and 1 Sc"}, "top": {"eV_against_the_top_on_the_structures_mesh": 0.0, "parting_Al1–O15_Å": 2.56, "bonded": "Al to 2 Al and 1 Sc; C to 1 Sc (×2); H to 1 Sc; C to 1 Al and 1 Sc; O to 1 Al and 1 Sc; O to 2 Al and 1 Sc"}, "after": {"eV_against_the_top_on_the_structures_mesh": -0.03, "parting_Al1–O15_Å": 3.16, "bonded": "Al to 2 Al and 1 Sc; C to 1 Sc; H to 1 Sc; C to 1 Al and 1 Sc; O to 1 Al and 1 Sc; O to 2 Al and 1 Sc"}}, "at_the_top": {"bonds_to_the_slab_Å": {"Al1–Al(s)": [2.68, 2.78], "Al1–Sc(s)": [2.92], "C2–Sc(s)": [2.79], "C10–Sc(s)": [2.71], "H13–Sc(s)": [2.22], "C14–Al(s)": [2.25], "C14–Sc(s)": [2.45], "O15–Al(s)": [1.88], "O15–Sc(s)": [2.25], "O23–Al(s)": [2.02, 2.12], "O23–Sc(s)": [2.17]}, "own_bonds_Å": {"Al1–C2": 2.01, "Al1–C6": 1.97, "C10–C14": 1.53, "C14–O15": 1.49, "C14–C16": 1.5, "C16–C18": 1.34, "C18–C19": 1.49, "C18–O23": 1.39}, "bader_charge_e": -2.46, "bader_charges_e": {"Al1": 1.49, "C2": -0.76, "C6": -0.7, "C10": -0.02, "C14": -0.17, "O15": -1.33, "C16": -0.01, "C18": 0.42, "C19": 0.03, "O23": -1.47}, "work_function_eV": {"clean": 4.43, "with_it": 3.96}, "d_band_centre_of_the_bonded_atoms_when_clean_eV": 1.96, "largest_move_of_a_slab_atom_Å": 0.22, "wavenumbers_cm-1": "55i 64 78 96 100 112 125 129 142 145 167 169 208 218 234 240 246 276 289 332 356 437 480 528 531 572 585 589 597 633 653 705 713 801 895 931 981 1016 1021 1040 1143 1161 1165 1210 1270 1342 1364 1368 1372 1393 1400 1402 1412 1418 1480 1656 2744 2823 2920 2924 2926 2936 2964 2990 2992 3011 3019 3029 3038", "structure_Å": "Al1 0.00 0.00 2.13; C2 1.05 1.61 2.70; H3 0.36 2.24 3.28; H4 1.80 1.19 3.40; H5 1.63 2.32 2.07; C6 -0.58 -1.09 3.66; H7 -1.08 -0.45 4.41; H8 0.29 -1.56 4.15; H9 -1.27 -1.88 3.36; C10 -4.49 0.32 2.60; H11 -5.29 0.97 2.98; H12 -3.99 -0.19 3.44; H13 -5.01 -0.49 2.04; C14 -3.46 1.14 1.82; O15 -2.44 0.15 1.36; C16 -2.86 2.13 2.77; H17 -2.83 1.85 3.83; C18 -2.38 3.33 2.41; C19 -1.77 4.37 3.28; H20 -1.74 4.03 4.33; H21 -2.35 5.31 3.23; H22 -0.75 4.60 2.95; O23 -2.46 3.66 1.06; Sc(s) 1.23 1.46 -0.08; Al(s) 0.66 -1.41 -0.05; Al(s) -1.44 0.58 -0.18; Sc(s) -4.16 -0.34 -0.01; Al(s) -3.87 2.45 0.04; Sc(s) -3.16 5.30 -0.16; Al(s) -0.87 3.40 -0.15"}}, "notes": ["Whatever has over nine atoms other than H is in a wider cell than the rest. Each energy is taken against its own cell's clean slab.", "In RPBE the reactant lies above the free molecule at this structure, so that method's rates here mean little.", "No barrier was sought between the gas and its adsorbed state."], "run_times": ["a search for a fragment's poses with the learned potential PET-MAD (135 atoms): 1,514 s on 16 vCPUs (Intel Xeon).", "a search for a step's saddles with the learned potential PET-MAD (135 atoms): 2,200 s on 16 vCPUs (Intel Xeon).", "rev-vdW-DF2 search for a saddle and its ends in our DFT code, with the learned potential PET-MAD choosing the steps (135 atoms): 733 s on 16 vCPUs (AMD EPYC).", "rev-vdW-DF2 relaxation of a slab in our DFT code (112 atoms): 53 s on 16 vCPUs (AMD EPYC).", "rev-vdW-DF2 single point on a slab in our DFT code, with a search for lower electronic states, 3 runs (112 to 135 atoms): 30 to 324 s each on 16 vCPUs (AMD EPYC).", "r²SCAN+rVV10 single point on a slab in our DFT code, with a search for lower electronic states, 2 runs (112 to 135 atoms): 126 to 270 s each on 16 vCPUs (AMD EPYC, Intel Xeon).", "optB88-vdW single point on a slab in our DFT code, with a search for lower electronic states, 2 runs (112 to 135 atoms): 43 to 136 s each on 16 vCPUs (AMD EPYC, Intel Xeon).", "RPBE single point on a slab in our DFT code, with a search for lower electronic states, 2 runs (112 to 135 atoms): 31 to 62 s each on 16 vCPUs (AMD EPYC, Intel Xeon).", "searches for saddles and their ends with a learned potential, and not DFT (135 atoms): 26 s on one shared H100.", "rev-vdW-DF2 force constants of an adsorbate by finite differences in our DFT code, 4 runs (135 atoms): 606 to 2,596 s each on 16 vCPUs (AMD EPYC, Intel Xeon)."]}